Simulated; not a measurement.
{"series": "an adatom's exchange into the top layer, as the top layers change (dopant: Si; crystal: Si; face: (001)-2×1; cover: none)", "what_changes": "the top layers", "about": "These values are gathered from the members' own records, and the series may have further members that aren't given here. A pair of members is compared in the methods that have both. The methods disagree on it if two put it in opposite orders, each by more than any stated margin, and it's otherwise too close to tell if one is within that margin. Signs are counted likewise. A percentage is null where the mean size is within the margin. Agreement between methods doesn't show that they're right.", "quantities": [{"quantity": "the barrier from the lowest earlier minimum on the surface to the saddle, in eV"}, {"quantity": "the largest rise on the whole way from the reactants to the products, any desorption included, in eV"}, {"quantity": "the reaction energy, in eV", "methods_and_checks": ["Plane-wave PAW DFT on slabs in the DFT code, with no zero-point terms. A learned potential proposed the structures, r²SCAN+rVV10 converged them, and any other method is a single point on those. This sort of step hasn't been checked against measurements. Where 17 of our saddles' energies from the gas were set against experiments, mostly for small molecules on silicon and metals, r²SCAN+rVV10 was off by 0.38 eV on average (70% of their mean size), and too low in 16. On the same structures the error was 0.30 eV (55%) in rev-vdW-DF2, 0.28 eV (51%) in RPBE. RPBE has no dispersion term, so can put a state that dispersion binds, as it does a large adsorbed molecule, far too high. The methods' agreement is therefore also counted without it."], "members": [{"member": "with its top layer of As", "note": "Its own record lists a doubt. ", "r²SCAN+rVV10": -0.03, "HSE06-D3(BJ)": 0.09, "rev-vdW-DF2": 0.1, "RPBE": -0.06}, {"member": "with its top layer of Ge", "note": "Its own record lists a doubt. ", "r²SCAN+rVV10": -0.28, "HSE06-D3(BJ)": -0.28, "rev-vdW-DF2": -0.3, "RPBE": -0.32}, {"member": "with its top layer of Sb", "r²SCAN+rVV10": -0.54, "HSE06-D3(BJ)": -0.32, "rev-vdW-DF2": -0.31, "RPBE": -0.51}], "agreement": {"margin": 0.03, "all methods but RPBE": {"on_each_member's_sign": {"agree": 2, "disagree": 0, "too_close_to_tell": 1}, "on_each_pair's_order": {"agree": 2, "disagree": 0, "too_close_to_tell": 1}}, "all methods": {"on_each_member's_sign": {"agree": 2, "disagree": 1}, "on_each_pair's_order": {"agree": 2, "disagree": 0, "too_close_to_tell": 1}}, "HSE06-D3(BJ) against r²SCAN+rVV10": {"on_each_member's_sign": {"agree": 2, "disagree": 0, "too_close_to_tell": 1}, "on_each_pair's_order": {"agree": 3, "disagree": 0}, "mean_difference": 0.113, "mean_absolute_difference_as_percent_of_the_mean_size": 40.0, "mean_absolute_difference_in_changes_between_members_as_percent_of_their_mean_size": 43.1}, "rev-vdW-DF2 against r²SCAN+rVV10": {"on_each_member's_sign": {"agree": 2, "disagree": 0, "too_close_to_tell": 1}, "on_each_pair's_order": {"agree": 2, "disagree": 0, "too_close_to_tell": 1}, "mean_difference": 0.113, "mean_absolute_difference_as_percent_of_the_mean_size": 44.7, "mean_absolute_difference_in_changes_between_members_as_percent_of_their_mean_size": 49.0}, "RPBE against r²SCAN+rVV10": {"on_each_member's_sign": {"agree": 2, "disagree": 0, "too_close_to_tell": 1}, "on_each_pair's_order": {"agree": 3, "disagree": 0}, "mean_difference": -0.0133, "mean_absolute_difference_as_percent_of_the_mean_size": 11.8, "mean_absolute_difference_in_changes_between_members_as_percent_of_their_mean_size": 13.7}}}]}